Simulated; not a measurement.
{"formula": "CuTiPSe5", "space_group": "P-1", "property": "point defect", "of": {"defect": "Se vacancy", "site": ["Se", "2i", 0.0925, 0.0806, 0.2943]}, "method": {"name": "HSE06 supercell at one k-point, with the atoms held where r²SCAN+rVV10 left them after a search in PBEsol, and corrected for its size", "program": "VASP 6.6.1, with our DFT code for the band gap and the permittivities, and pydefect 0.10.1 for the correction", "known_error": "Seven anion vacancies' levels were 0.5 eV from measured ones on average."}, "notes": ["VASP then ran HSE06 on one of the defect's structures and on the perfect cell, with the atoms held. Those are the states that were stable in r²SCAN or might become so, and the hybrid hasn't tested any other charge. The valence-band top is the perfect cell's highest level, moved by r²SCAN's step from its k-point to the true top, and the gap of 0.9 eV is HSE06's by our DFT code.", "The remaining notes are on the crystal's structure and ground state.", "r²SCAN+rVV10 puts Cu's and Ag's filled d levels too high, so such a compound's gap is typically 0.6 to 1.1 eV too narrow, and can close."], "caution": "Some of these results are doubtful; see the notes after them.", "values": {"host_band_gap_eV": 0.93, "stable_charges": [0], "further_charges_may_be_stable": true, "transition_levels": []}, "structure": {"cell": {"a": 7.29, "b": 7.202, "c": 15.276, "alpha": 78.32, "beta": 89.96, "gamma": 76.75}, "sites": [["Cu", "2i", 0.0355, 0.3471, 0.3714], ["Cu", "2i", 0.447, 0.732, 0.8628], ["Ti", "2i", 0.2256, 0.4997, 0.4998], ["Ti", "2i", 0.2727, 0.5028, 0.9999], ["P", "2i", 0.0649, 0.2148, 0.1554], ["P", "2i", 0.4636, 0.6578, 0.6478], ["Se", "2i", 0.0088, 0.4596, 0.8848], ["Se", "2i", 0.0616, 0.2289, 0.529], ["Se", "2i", 0.0925, 0.0806, 0.2943], ["Se", "2i", 0.1534, 0.8667, 0.9257], ["Se", "2i", 0.2516, 0.5549, 0.3283], ["Se", "2i", 0.275, 0.4438, 0.6717], ["Se", "2i", 0.3191, 0.1395, 0.0716], ["Se", "2i", 0.4122, 0.8996, 0.7113], ["Se", "2i", 0.4393, 0.7597, 0.4997], ["Se", "2i", 0.4754, 0.612, 0.1003]], "relaxed_in": "r²SCAN+rVV10", "starting_structure": "a guess, made by putting other elements into another crystal's structure, and relaxing or resizing it with learned potentials"}, "ground_state": {"method": "r²SCAN+rVV10", "program": "our DFT code", "energy_above_hull_meV_per_atom": 0, "magnetic_order": "none"}, "notes_on_the_results": {"notes": ["Charges from +2 to 0 were calculated, in a supercell of 96 atoms whose images lie 11.4 Å apart. There, at one mean-value k-point, away from Γ, VASP relaxed eight defect structures with PBEsol, and then, with r²SCAN+rVV10, the best at each charge that the defect held. A relaxation stops, often at its first step in the second functional, once it is predicted to gain under 4 meV more in the first or 8 meV in the second, and that gain is counted. One that runs out of steps may have up to 50 meV left. The size correction (after Kumagai and Oba) uses a static permittivity of 6.7 to 19.0 by axis, from our DFT code's perturbation theory with r²SCAN. That functional gives this crystal a direct gap of only 0.40 eV, so the permittivity is a rough one, from a coarse k-mesh that avoids the points of high symmetry. Of three sites it is on the one that is lowest at a charge of +2, by 0.42 and 1.41 eV in PBEsol. Its other charges were started only there, and on another site its levels may differ. Of the ten sites that Se has, only three were calculated.", "The defect is neutral at every Fermi level, with no level found in the gap. No positive state was found to be stable in the gap. No negative state was found to be stable in the gap.", "Counting from the valence-band top, the study from r²SCAN+rVV10's energies, in the same gap, has no level in the gap.", "At a charge of 0, its nearest P (at first 2.14 Å away) moves about 0.1 Å inwards, and its nearest Cu (at first 2.41 Å away) moves about 0.35 Å outwards.", "No run was made at a negative charge, since the search stops where PBEsol shows no level of the defect's own for more electrons, so such a state isn't ruled out."]}, "run_times": {"this_property": ["Our DFT code, r²SCAN single point, 2 runs (32 atoms): 12 s (16 k-points) and 31 s (60 k-points) on 16 vCPUs (AMD EPYC).", "Our DFT code, r²SCAN single point with band energies, 3 runs (32 atoms): from 21 s (24 k-points, bands at 4 k-points) to 87 s (36 k-points, bands at 134 k-points) on 16 vCPUs, summing to 2.4 min.", "Our DFT code, HSE06 single point with band energies (32 atoms, 12 k-points, bands at 2 k-points): 5.8 min on 32 vCPUs (Intel Xeon).", "Our DFT code, HSE06 single point (32 atoms, 12 k-points): 4.2 min on 32 vCPUs (Intel Xeon).", "Our DFT code, r²SCAN DFPT permittivity and Born charges with their ground state (32 atoms, 12 k-points): 32 min on 16 vCPUs (AMD EPYC).", "Our DFT code, r²SCAN DFPT Γ-point phonons with their ground state (32 atoms, 12 k-points): 2.6 min on 16 vCPUs (AMD EPYC).", "pydefect, finite-size charge corrections, 5 runs: 2 to 4 s each on 4 vCPUs (AMD EPYC), summing to 14 s.", "Its runs, timed or not, include those on the perfect crystal, and the semilocal search for the defect's structures."]}}